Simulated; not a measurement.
{"formula": "CaYbSbI", "space_group": "R3m", "property": "orbital make-up of the electronic states", "method": {"name": "r²SCAN+rVV10, with Löwdin's projections of the states", "program": "our DFT code", "known_error": "In our tests on 61 crystals, our DFT code and VASP agreed within 0.05 eV on a centre and 1 point on a share nine times in ten, but another choice of orbitals often changes a share by 10 to 60% of itself, and typically moves a centre by 0.1 eV, or by 0.3 for an early metal's d and 0.7 for a metal's p."}, "notes": ["Our DFT code projects the states on free atoms' orbitals, made orthogonal by Löwdin's method, and our own script averages over energy, so counts and shares are approximate.", "A shell's centre is the mean energy of the middle 80% of its filled states, over all its element's atoms, and its marks are the means around their 10% and 90% points. Its count includes its share of the bonds, so a formally empty shell has one too.", "Energies are from the Fermi level, and states are counted down to −12 eV, or −17 for Yb 5d, Sb 5s, Sb 5p and I 5p. A shell may have gaps between its marks, so its centre is a mean and needn't be a level. Weight in a distant band can pull a mark far out, and the centre too.", "Densities of states are of both spins, and are converged to about 5%, except beside narrow peaks and in dips. Those at the Fermi level are averaged over about 0.1 eV, so beside a steep edge they take in its tail.", "Most metals' empty p shells aren't projected on, so their neighbours' counts and shares take in part of that weight.", "The empty d shell of Ca is projected on for the shares, and not for the counts.", "The d shells of Ca and Yb are wide enough to take in part of the neighbours' states, so their weight in the filled states and at the Fermi level can be too high.", "These states are calculated without spin–orbit coupling, which would split I 5p, Sb 5p and Yb 4f.", "The remaining notes are on the crystal's structure and ground state.", "r²SCAN binds trivalent Yb too weakly, by about 0.6 eV for each Yb atom beyond its usual error, and divalent YbCl₂ by 0.4, in our tests against measurement."], "caution": "Some of these results are doubtful; see the notes after them.", "values": {"filled_shells": {"Yb 5d": {"electrons_per_atom": 1.6, "centre_eV": null, "lower_mark_eV": null, "upper_mark_eV": -1.5}, "Yb 4f": {"electrons_per_atom": 13.9, "centre_eV": -0.15, "lower_mark_eV": -0.2, "upper_mark_eV": -0.1}, "Sb 5s": {"electrons_per_atom": 1.5, "centre_eV": -9.38, "lower_mark_eV": -9.7, "upper_mark_eV": -8.7}, "Sb 5p": {"electrons_per_atom": 4.4, "centre_eV": -2.38, "lower_mark_eV": -3.4, "upper_mark_eV": -1.7}, "I 5p": {"electrons_per_atom": 5.4, "centre_eV": -5.5, "lower_mark_eV": -6.2, "upper_mark_eV": -4.6}}, "states_at_the_fermi_level_per_eV_per_atom": 0.3, "mean_states_per_eV_per_atom_in_ranges_from_the_fermi_level": {"−1.5 to 0 eV": 2.34, "−0.3 to 0 eV": 11.67, "0 to 0.3 eV": null, "0 to 1.5 eV": null}, "shares_at_the_fermi_level_percent": {"Yb 4f": 97, "Yb 5d": 1, "Ca 3d": 1, "Sb 5p": 1}, "states_at_the_fermi_level_per_eV_per_atom_of_its_element": {"Ca 3d": 0.01, "Yb 5d": 0.011, "Yb 4f": 1.17, "Sb 5s": 0.0, "Sb 5p": 0.007, "I 5p": 0.002}}, "structure": {"cell": {"a": 4.553, "c": 22.079}, "sites": [["Ca", "3a", 0, 0, 0], ["Yb", "3a", 0, 0, 0.4751], ["Sb", "3a", 0, 0, 0.7384], ["I", "3a", 0, 0, 0.2357]], "relaxed_in": "r²SCAN+rVV10", "starting_structure": "a calculated one from the Open Quantum Materials Database"}, "ground_state": {"method": "r²SCAN+rVV10", "program": "our DFT code", "energy_above_hull_meV_per_atom": 52, "magnetic_order": "none"}, "notes_on_the_results": {"notes": ["Part of Yb 5d lies far down, among the s bands, which pull its lower mark down to −12.0 eV, and can pull its centre too, which comes out at −4.66 eV, so neither is given as a value.", "No value is given for the mean density of states from 0 to 0.3 eV or from 0 to 1.5 eV, since the k-mesh may be too coarse for them.", "Averaged over about 0.1 eV, the curve that gives the ranges' means has 2.606 at its own Fermi level, so the figures at the Fermi level depend much on how the states are smeared and sampled.", "Within 1.5 eV of the Fermi level the density of states, per eV and atom and averaged over about 0.1 eV, is highest (18.01) at −0.15 eV. It stays above half of that from −0.23 to −0.08 eV. Unaveraged, it is under 0.002, as in a gap or a very light band, from about −1.38 to −0.22 eV.", "The remaining notes are on the crystal's structure and ground state.", "r²SCAN puts ytterbium's filled 4f states too high, which often closes a gap. In that functional the crystal's electrons nearly fill whole bands, so the real one may well be a semiconductor."]}, "run_times": {"this_property": ["Our DFT code, r²SCAN+rVV10 single point with density of states, 2 runs (4 atoms, 9×9×9 k-mesh, 17×17×17 k-mesh for the density of states): 38 to 58 s each on 16 vCPUs (Intel Xeon).", "Of these, the runs added for the analysis of the shells (methods run: r²SCAN+rVV10) used 15 vCPU-minutes.", "Of these, the runs added for the analysis of the Fermi level (methods run: r²SCAN+rVV10) used 10 vCPU-minutes.", "A calculation may also rest on runs that weren't added for it."]}}